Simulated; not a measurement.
{"formula": "MgIrSn", "space_group": "P4/nmm", "property": "electric field gradients and quadrupole couplings", "method": {"name": "r²SCAN", "program": "dft", "known_error": "These runs use's own PAW data, which differ from the ground state's."}, "notes": ["The gradients are for atoms at rest. Vzz is the tensor's principal value of largest size. A coupling is the size of eQVzz/h, for the isotope's tabulated quadrupole moment Q (Stone, IAEA, INDC(NDS)-0833, 2021).", "Spin–orbit coupling is left out, which can move the gradients at and beside Ir and Sn. In our tests it moved some heavy elements' by next to nothing, and Bi's in Bi₂Se₃ by over half."], "caution": "Some of these results are doubtful; see the notes after them.", "values": {"sites": {"Mg": {"Vzz_1e21_V_per_m2": -0.52, "asymmetry": 0.0, "isotope": "25Mg", "quadrupole_coupling_size_MHz": 2.51, "highest_NQR_line_MHz": 0.753}, "Ir": {"Vzz_1e21_V_per_m2": 1.94, "asymmetry": 0.0, "Vzz_axis": "along c", "isotope": "191Ir", "quadrupole_coupling_size_MHz": 38.3, "highest_NQR_line_MHz": 19.2}, "Sn": {"Vzz_1e21_V_per_m2": -11.0, "asymmetry": 0.0}}}, "structure": {"origin_choice": 2, "cell": {"a": 4.294, "c": 6.355}, "sites": [["Mg", "2c", 0.25, 0.25, 0.2716], ["Ir", "2a", 0.75, 0.25, 0], ["Sn", "2c", 0.25, 0.25, 0.7364]], "relaxed_in": "r²SCAN", "starting_structure": "a calculated one from the Alexandria database"}, "ground_state": {"method": "r²SCAN", "program": "dft", "energy_above_hull_meV_per_atom": 17, "magnetic_order": "none"}, "notes_on_the_results": {"notes": ["At Ir, a coarser mesh of k-points changes the gradient by 8%.", "By Löwdin's projections in the DFT code, Ir's d orbitals hold 8.34 electrons, and dxy + dx²−y² − (dxz + dyz)/2 − dz² is −0.16, with z along the axis of Vzz. These counts move charge from anions to cations, so they compare only between sites with like neighbours, and to about 0.03 electron. A positive imbalance makes Vzz more positive, but uneven p orbitals, which aren't counted, often outweigh it.", "The gradient at Ir is less sure than the known error says.", "At Mg and Sn, a coarser mesh of k-points may change the gradient by up to a quarter, or by 0.04 × 10²¹ V/m² where it is small.", "The remaining notes are on the crystal's structure and ground state.", "Another structure of this formula, one from OQMD in space group F-43m, lies 6 meV per atom below the crystal."]}, "run_times": {"this_property": ["r²SCAN single point with electric field gradients (6 atoms, 3,388 k-points): 27 s on 4 vCPUs (Intel Xeon).", "r²SCAN single point with electric field gradients on a coarser k-mesh as a check (6 atoms, 1,620 k-points): 49 s on 4 vCPUs (Intel Xeon).", "r²SCAN single point (6 atoms, 720 k-points): 19 s on 4 vCPUs (Intel Xeon).", "Together these used 6.3 vCPU-minutes."]}}